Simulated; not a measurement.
{"formula": "CaCu2Al5", "space_group": "Immm", "property": "orbital make-up of the electronic states", "method": {"name": "r²SCAN, with Löwdin's projections of the states", "program": "our DFT code", "known_error": "In our tests on 61 crystals, our DFT code and VASP agreed within 0.05 eV on a centre and 1 point on a share nine times in ten, but another choice of orbitals often changes a share by 10 to 60% of itself, and typically moves a centre by 0.1 eV, or by 0.3 for an early metal's d and 0.7 for a metal's p."}, "notes": ["Our DFT code projects the states on free atoms' orbitals, made orthogonal by Löwdin's method, and our own script averages over energy, so counts and shares are approximate.", "A shell's centre is the mean energy of the middle 80% of its filled states, over all its element's atoms, and its marks are the means around their 10% and 90% points. Its count includes its share of the bonds, so a formally empty shell has one too.", "Energies are from the Fermi level, and states are counted down to −12 eV, or −17 for Al 3p. A shell may have gaps between its marks, so its centre is a mean and needn't be a level. Weight in a distant band can pull a mark far out, and the centre too.", "Densities of states are of both spins, and are converged to about 5%, except beside narrow peaks and in dips. Those at the Fermi level are averaged over about 0.1 eV, so beside a steep edge they take in its tail.", "The rest of the states lies in shells that aren't named, such as most elements' outer s, or in no orbital, as between the atoms. Most metals' empty p shells aren't projected on, so their neighbours' counts and shares take in part of that weight.", "The empty d shell of Ca is projected on for the shares, and not for the counts.", "The d shell of Ca is wide enough to take in part of the neighbours' states, so its weight at the Fermi level can be too high."], "structure": {"cell": {"a": 3.956, "b": 7.225, "c": 9.585}, "sites": [["Ca", "2a", 0, 0, 0], ["Cu", "4j", 0.5, 0, 0.2519], ["Al", "2d", 0.5, 0, 0.5], ["Al", "8l", 0, 0.1872, 0.3463]], "relaxed_in": "r²SCAN", "starting_structure": "a calculated one from the Alexandria database"}, "values": {"filled_shells": {"Cu 3d": {"electrons_per_atom": 9.7, "centre_eV": -4.23, "lower_mark_eV": -5.0, "upper_mark_eV": -3.2}, "Al 3p": {"electrons_per_atom": 2.4, "centre_eV": -3.68, "lower_mark_eV": -7.9, "upper_mark_eV": -0.9}}, "states_at_the_fermi_level_per_eV_per_atom": 0.25, "mean_states_per_eV_per_atom_in_ranges_from_the_fermi_level": {"−1.5 to 0 eV": 0.31, "−0.3 to 0 eV": 0.26, "0 to 0.3 eV": 0.25, "0 to 1.5 eV": 0.29}, "shares_at_the_fermi_level_percent": {"Al 3p": 59, "Ca 3d": 10, "Cu 3d": 6, "the rest": 24}, "states_at_the_fermi_level_per_eV_per_atom_of_its_element": {"Ca 3d": 0.21, "Cu 3d": 0.062, "Al 3p": 0.24}}, "ground_state": {"method": "r²SCAN", "program": "our DFT code", "energy_above_hull_meV_per_atom": 0, "magnetic_order": "none"}, "notes_on_the_results": {"notes": ["Within 1.5 eV of the Fermi level the density of states, per eV and atom and averaged over about 0.1 eV, is highest (0.59) at +1.45 eV. Within 1.5 eV of the Fermi level it is lowest (0.19) at +0.65 eV."]}, "run_times": {"this_property": ["Our DFT code, r²SCAN single point with density of states, 2 runs (8 atoms, 10×10×10 k-mesh, 19×19×19 k-mesh for the density of states): 34 to 35 s each on 16 vCPUs (AMD EPYC).", "Of these, the runs added for the analysis of the shells (methods run: r²SCAN) used 9.1 vCPU-minutes.", "Of these, the runs added for the analysis of the Fermi level (methods run: r²SCAN) used 9.3 vCPU-minutes.", "A calculation may also rest on runs that weren't added for it."]}}